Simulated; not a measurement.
{"film": "organosilicate glass (SiCOH) with one methyl group to three Si", "guest": "Ca", "charge": "+2", "method": "Plane-wave PAW DFT in our DFT code, at Γ, in fixed periodic cells with one added atom of the guest. Many starts were proposed by a learned potential, and r²SCAN found every structure here, with a cutoff of 330 eV, coarse grids and a held total spin. Energies are single points at those structures, with a free spin and the program's search for lower electronic states, in r²SCAN, r²SCAN+rVV10 and PBEsol at 570 eV, and in HSE06 and DD-PBE0 at 510 eV. (The cutoffs are smooth, and the program's warnings quote their upper ends, 10% higher.) Another method may prefer another site, spin or path than r²SCAN's. DD-PBE0 is PBE0 with 1/ε∞ of exact exchange, here 0.48. A full shell with a wide gap was tested for a magnetic state only in r²SCAN. There is no spin–orbit coupling, and no thermal or zero-point term. A cell's highest filled and lowest empty Kohn–Sham levels are given where they lie at the guest, shifted for its images, which can put them outside the gap.", "cells": "The film is modelled by 5 periodic cells, with no surface, which were chosen from 12 for a low energy and a wide gap. Each was built from chosen groups, with no dangling bond, by Wooten, Winer and Weaire's bond switching on our own rough springs, at a chosen 1.72 g/cm³, so its chemistry is assumed, and a deposited film has more defects. The learned potential PET-MAD-S 1.6 then relaxed each, with or without a brief anneal, and kept whichever of 60 or more local disturbances lowered it, and r²SCAN+rVV10 relaxed it to zero stress. This record uses 3 of them.", "check_against_measurements": "This film and charge haven't been checked. In the method's main check, which it missed, singly charged ions' barriers in SiO₂ and As₂Se₃ were about a quarter too low. Six looser comparisons were from 56% too low to 31% too high, and four disputed or doubtful measurements were missed by factors of 2 to 9.", "known_errors": "Cells' barriers scatter by a median 21% of their mean. A missed chain leaves a barrier too high, and a missed site too low. Searched twice as hard from another seed, 11 barriers under 2.8 eV moved by a mean of 7% (37% at worst). Higher ones are usually too high: 11 moved by a mean of 12% (39% at worst), mostly downwards. The RPA, at r²SCAN's structures, differed from 113 full shells' barriers by a mean of 4%, and VASP's r²SCAN from 14 barriers by 1%. In cells four times as large, 9 barriers at charge +1 moved by a mean of 1.4%, and 3 other saddles weren't found again. Real films have rarer and deeper traps, and other defects, than a few small cells do.", "film_alone": {"atoms_in_a_cell": {"Si": 30, "C": 10, "O": 55, "H": 30}, "density_g_per_cm3": 1.79, "r²SCAN_permittivity_at_Γ_as_a_median_of_three_cells": {"static": 3.27, "optical": 2.07}, "gap_at_Γ_eV": {"r²SCAN": 6.36, "r²SCAN+rVV10": 6.22, "PBEsol": 5.68, "HSE06": 7.25, "DD-PBE0": 10.12}}, "definitions": "A cell's barrier is the highest top on the lowest chain of hops found that takes the guest from its lowest site to a site at least 10 Å away, and counts from the lowest site. The search, in r²SCAN, pulled the guest from the low sites in many directions, ran elastic bands between some of them, converged the saddles that mattered, and relaxed to both sides of each. The other methods were run only at the first site and r²SCAN's one or two highest tops, so they can miss their own highest. It's that atom's own barrier, with no field and no other defect. The charge is the whole cell's, and the barrier has no correction for its images. The film's strain energy is that of its atoms as they stand, with the guest taken away, over the untouched film. Its lasting change compares the last site with the first, each emptied and relaxed. Two of the film's atoms count as bonded up to 0.33 Å over their covalent radii's sum, unless both are Si, Ge, B or P and they share two or more N, O or C neighbours. A bond is listed as broken or made only if their distance also changes by over 0.5 Å, and a metal's contacts with metals, Si or Ge aren't listed.", "this_charge's_mean_energy_over_the_stablest_at_mid-gap_eV": {"r²SCAN": 0.0, "HSE06": 0.0}, "mean_barrier_eV": {"r²SCAN": 1.25, "r²SCAN+rVV10": 1.26, "PBEsol": 1.23, "HSE06": 1.25, "DD-PBE0": 1.33}, "methods_spread_percent_of_r²SCAN's": 8, "methods_agree_on_the_cells'_order": true, "rates": {"about": "log₁₀ of the rate a second of such a move, from each method's mean barrier, with an assumed prefactor of 10¹³ a second, no field, and the film and the charge unchanged. An error of 0.2 eV is 1.5 powers of ten at 400 °C.", "100 °C": {"r²SCAN": -3.9, "r²SCAN+rVV10": -4.0, "PBEsol": -3.6, "HSE06": -3.9, "DD-PBE0": -5.0, "r²SCAN's_slowest_and_fastest_cells": [-9.4, -0.1]}, "400 °C": {"r²SCAN": 3.6, "r²SCAN+rVV10": 3.6, "PBEsol": 3.8, "HSE06": 3.6, "DD-PBE0": 3.0, "r²SCAN's_slowest_and_fastest_cells": [0.6, 5.7]}}, "by_cell": {"cell 1": {"search": "178 pulls and 17 bands met 45 sites and 12 converged saddles, in 5,639 force calls, of which the last 3,913 gained little or nothing.", "barrier_eV": {"r²SCAN": 0.97, "r²SCAN+rVV10": 0.97, "PBEsol": 1.01, "HSE06": 0.98, "DD-PBE0": 0.94}, "r²SCAN": {"lowest_site": {"film's_bonds_changed": "none", "neighbours_Å": "O 2.37, O 2.38, O 2.39, O 2.45, O 2.51, O 2.61, O 2.73", "guest's_Bader_charge_e": 1.67, "cell's_moment_μB": 0, "film's_strain_energy_eV": 1.9, "atoms_within_3.6_Å_of_the_guest_xyz": "O -0.65 2.00 -1.11; O 1.86 0.62 1.35; O -1.79 -1.49 -0.56; O 0.38 0.23 -2.41; O -1.00 1.87 1.34; O 2.17 -1.45 -0.13; O -1.60 -1.07 1.94; Si 2.48 -0.93 1.41; Si -2.74 -1.35 0.80; Si -1.36 2.86 0.07; Si -0.17 1.78 -2.67; H 0.57 -2.29 2.27; Si -2.26 -1.57 -2.16; Si 0.51 -1.19 -3.28; O -0.31 0.54 3.48; H 1.56 3.20 -0.43; Si -0.48 2.05 2.90"}, "highest_top": {"distance_from_the_lowest_site_Å": 4.6, "film's_bonds_changed_since_then": "none", "neighbours_Å": "O 2.39, O 2.50, O 2.55, O 2.65, O 2.76", "guest's_Bader_charge_e": 1.72, "cell's_moment_μB": 0, "lowest_empty_level": {"over_the_film's_valence_edge_eV": 3.45, "share_on_the_guest": 0.71}, "film's_strain_energy_eV": 1.6, "atoms_within_3.6_Å_of_the_guest_xyz": "O -1.77 -0.48 1.53; O 1.75 -1.76 -0.23; O 2.29 0.37 1.07; O 1.23 -0.41 -2.31; H -0.77 2.43 0.88; O -0.97 -2.56 0.37; Si 2.37 -1.28 1.22; O 1.21 -1.62 2.27; Si 1.44 -1.97 -1.83; C -1.80 2.27 1.24; O -0.03 -2.62 -1.95; O 1.50 2.10 -2.00; Si -1.94 0.90 2.47; Si -1.88 -2.16 1.68; H -2.48 2.18 0.39"}, "hops": [{"top_eV": 0.19, "neighbours_at_the_top_Å": "O 2.35, O 2.37, O 2.38, O 2.41, O 2.47, H 2.66, O 2.69", "next_site_eV": 0.08, "neighbours_there_Å": "O 2.34, O 2.36, O 2.38, O 2.42, O 2.51, H 2.54, O 2.67", "guest_moves_Å": 0.2, "film's_largest_move_Å": 1.7}, {"top_eV": 0.83, "neighbours_at_the_top_Å": "O 2.30, O 2.37, O 2.40, O 2.50, O 2.62, H 2.64", "next_site_eV": 0.67, "neighbours_there_Å": "O 2.36, O 2.39, O 2.40, O 2.52", "guest_moves_Å": 3.4, "film's_largest_move_Å": 1.0, "lesser_sites_passed": 2}, {"top_eV": 0.97, "neighbours_at_the_top_Å": "O 2.39, O 2.50, O 2.55, O 2.65, O 2.76", "next_site_eV": 0.63, "neighbours_there_Å": "O 2.39, O 2.39, O 2.42, H 2.50, O 2.50, H 2.56, O 2.77", "guest_moves_Å": 3.0, "film's_largest_move_Å": 1.7, "lesser_sites_passed": 1}, {"top_eV": 0.76, "neighbours_at_the_top_Å": "O 2.28, O 2.32, H 2.42, H 2.51, O 2.58, O 2.96", "next_site_eV": 0.49, "neighbours_there_Å": "O 2.33, O 2.37, O 2.41, O 2.48, O 2.82", "guest_moves_Å": 2.8, "film's_largest_move_Å": 1.3, "lesser_sites_passed": 1}, {"top_eV": 0.75, "neighbours_at_the_top_Å": "O 2.33, O 2.40, O 2.51, O 2.90", "next_site_eV": 0.56, "neighbours_there_Å": "O 2.48, O 2.48, O 2.48, O 2.48, O 2.65, O 2.77", "guest_moves_Å": 1.9, "film's_largest_move_Å": 0.7}, {"top_eV": 0.79, "neighbours_at_the_top_Å": "O 2.38, O 2.52, O 2.53, O 2.55, O 3.00", "next_site_eV": 0.47, "neighbours_there_Å": "O 2.44, O 2.47, O 2.52, O 2.56, O 2.63, O 2.63", "guest_moves_Å": 2.3, "film's_largest_move_Å": 0.7}], "film's_bonds_changed_at_the_end": "none", "lasting_change_in_the_film_eV": 0.0}}, "cell 2": {"search": "178 pulls and 4 bands met 51 sites and 13 converged saddles, in 6,053 force calls, of which the last 3,840 gained little or nothing.", "barrier_eV": {"r²SCAN": 1.66, "r²SCAN+rVV10": 1.69, "PBEsol": 1.63, "HSE06": 1.64, "DD-PBE0": 1.81}, "r²SCAN": {"lowest_site": {"film's_bonds_changed": "none", "neighbours_Å": "O 2.40, O 2.43, O 2.47, O 2.51, O 2.53, O 2.53, O 2.83", "guest's_Bader_charge_e": 1.69, "cell's_moment_μB": 0, "film's_strain_energy_eV": 1.8, "atoms_within_3.6_Å_of_the_guest_xyz": "O 1.95 -0.69 -1.23; O -2.19 1.02 -0.32; O -1.27 -1.97 0.80; O -0.76 1.95 1.38; O 0.78 0.23 2.39; O -1.03 -1.61 -1.66; O 1.30 1.64 -1.91; Si 0.44 1.86 2.47; Si 1.75 0.22 -2.59; Si -2.14 -2.24 -0.60; Si -2.38 1.87 1.10; O 0.51 -0.43 -3.39; O 1.52 -3.15 -0.72; Si 2.76 -2.12 -0.87; Si -3.38 0.30 -1.20"}, "highest_top": {"distance_from_the_lowest_site_Å": 8.2, "film's_bonds_changed_since_then": "none", "neighbours_Å": "O 2.30, O 2.49, O 2.49, O 2.68, O 2.93", "guest's_Bader_charge_e": 1.73, "cell's_moment_μB": 0, "lowest_empty_level": {"over_the_film's_valence_edge_eV": 3.13, "share_on_the_guest": 0.58}, "film's_strain_energy_eV": 1.68, "atoms_within_3.6_Å_of_the_guest_xyz": "O 2.19 0.72 0.12; O -2.37 0.32 -0.69; O 0.47 2.25 0.96; O 1.92 -1.18 -1.45; O -0.88 1.91 -2.04; Si 1.98 2.35 0.38; Si -2.24 1.92 -1.13; Si 3.02 -0.03 -1.11; H -0.69 -2.79 -1.69; O -1.97 2.71 0.25; O -2.96 -0.27 1.73; Si -0.95 2.96 1.50; O 0.29 0.04 3.48; H -2.21 -2.70 0.14; Si -3.46 -0.59 0.23"}, "hops": [{"top_eV": 1.15, "neighbours_at_the_top_Å": "O 2.30, O 2.43, O 2.45, O 2.46, O 2.62, O 2.91", "next_site_eV": 0.12, "neighbours_there_Å": "O 2.43, O 2.44, O 2.49, O 2.58, O 2.62, O 2.71, O 2.75, O 2.86", "guest_moves_Å": 5.8, "film's_largest_move_Å": 1.4, "lesser_sites_passed": 4}, {"top_eV": 1.3, "neighbours_at_the_top_Å": "O 2.28, O 2.35, O 2.38, H 2.62, O 3.01", "next_site_eV": 1.11, "neighbours_there_Å": "O 2.27, O 2.27, O 2.42, O 2.68", "guest_moves_Å": 3.1, "film's_largest_move_Å": 1.3, "lesser_sites_passed": 1}, {"top_eV": 1.66, "neighbours_at_the_top_Å": "O 2.30, O 2.49, O 2.49, O 2.68, O 2.93", "next_site_eV": 0.93, "neighbours_there_Å": "O 2.30, O 2.34, O 2.38, O 2.45, O 2.52, O 2.54", "guest_moves_Å": 4.5, "film's_largest_move_Å": 1.5, "lesser_sites_passed": 1}], "film's_bonds_changed_at_the_end": "none", "lasting_change_in_the_film_eV": 0.0}}, "cell 3": {"search": "182 pulls and 7 bands met 65 sites and 25 converged saddles, in 7,970 force calls, of which the last 3,736 gained little or nothing.", "barrier_eV": {"r²SCAN": 1.11, "r²SCAN+rVV10": 1.1, "PBEsol": 1.07, "HSE06": 1.12, "DD-PBE0": 1.25}, "r²SCAN": {"lowest_site": {"film's_bonds_changed": "none", "neighbours_Å": "O 2.40, O 2.45, O 2.45, O 2.45, O 2.52", "guest's_Bader_charge_e": 1.7, "cell's_moment_μB": 0, "film's_strain_energy_eV": 1.35, "atoms_within_3.6_Å_of_the_guest_xyz": "O -0.92 2.07 0.81; O 0.06 -2.44 -0.08; O -0.36 -1.17 -2.12; O 1.24 2.07 -0.40; O 0.69 -1.34 2.02; H -2.54 -0.52 0.68; H -2.69 0.50 -0.80; H 2.38 -0.56 -1.53; C -2.97 0.39 0.25; H 3.08 -0.20 0.09; O -0.05 1.28 -2.87; Si 0.27 3.13 0.43; C 3.08 0.08 -0.97; Si -0.06 -2.76 -1.69; Si 0.84 -2.86 1.33; Si -2.53 1.91 1.22; O -0.29 0.60 3.39; Si -0.38 -0.20 -3.46; Si 2.69 1.87 -1.24"}, "highest_top": {"distance_from_the_lowest_site_Å": 7.9, "film's_bonds_changed_since_then": "none", "neighbours_Å": "O 2.36, O 2.47, H 2.49, O 2.60, H 2.60", "guest's_Bader_charge_e": 1.73, "cell's_moment_μB": 0, "lowest_empty_level": {"over_the_film's_valence_edge_eV": 3.11, "share_on_the_guest": 0.65}, "film's_strain_energy_eV": 1.47, "atoms_within_3.6_Å_of_the_guest_xyz": "O 0.97 2.06 0.63; O 2.37 0.42 -0.56; H -1.56 0.14 -1.94; O -1.50 2.03 0.62; H -2.44 -0.67 -0.58; C -2.43 0.18 -1.27; H -1.22 -2.53 -0.34; H 0.57 -2.80 -0.21; O 0.16 -1.38 -2.80; Si 2.53 1.90 0.15; Si -0.28 3.14 0.48; C -0.36 -3.11 -0.71; Si -2.80 1.80 -0.43; O -1.60 -1.08 2.84"}, "hops": [{"top_eV": 0.91, "neighbours_at_the_top_Å": "O 2.42, O 2.56, H 2.59, O 2.62, O 2.67, O 2.69, O 2.96", "next_site_eV": 0.21, "neighbours_there_Å": "O 2.36, O 2.39, O 2.49, O 2.52, H 2.56, O 2.79", "guest_moves_Å": 3.6, "film's_largest_move_Å": 1.9, "lesser_sites_passed": 1}, {"top_eV": 1.06, "neighbours_at_the_top_Å": "O 2.32, O 2.35, H 2.44, O 2.51, H 2.52, O 2.54, O 2.87, O 2.98", "next_site_eV": 0.88, "neighbours_there_Å": "O 2.38, O 2.40, O 2.44, H 2.47, O 2.56, H 2.62, O 2.80, O 2.84", "guest_moves_Å": 3.5, "film's_largest_move_Å": 2.5}, {"top_eV": 1.11, "neighbours_at_the_top_Å": "O 2.36, O 2.47, H 2.49, O 2.60, H 2.60", "next_site_eV": 0.39, "neighbours_there_Å": "O 2.37, O 2.40, O 2.41, O 2.44, H 2.44", "guest_moves_Å": 3.8, "film's_largest_move_Å": 1.5, "lesser_sites_passed": 1}, {"top_eV": 0.54, "neighbours_at_the_top_Å": "H 2.30, O 2.33, O 2.35, O 2.80, O 2.83, O 2.98", "next_site_eV": 0.08, "neighbours_there_Å": "O 2.31, O 2.40, O 2.41, H 2.49, O 2.62, O 2.73, O 2.88", "guest_moves_Å": 2.0, "film's_largest_move_Å": 0.5}, {"top_eV": 0.93, "neighbours_at_the_top_Å": "O 2.38, O 2.40, O 2.49, O 2.65, O 2.73", "next_site_eV": 0.46, "neighbours_there_Å": "O 2.46, O 2.48, O 2.49, O 2.50, H 2.61, O 2.74", "guest_moves_Å": 3.6, "film's_largest_move_Å": 0.6}, {"top_eV": 0.68, "neighbours_at_the_top_Å": "O 2.31, O 2.33, O 2.45, H 2.51, H 2.66, O 3.00", "next_site_eV": 0.54, "neighbours_there_Å": "O 2.33, O 2.39, O 2.47, H 2.48, H 2.49, O 2.54, H 2.66", "guest_moves_Å": 1.8, "film's_largest_move_Å": 0.6}], "film's_bonds_changed_at_the_end": "none", "lasting_change_in_the_film_eV": 0.0}}}, "run_times": ["further relaxations at one charge, in r²SCAN at the searches' cutoff, in our DFT code, 3 runs (126 atoms): 589 to 1,286 s each on 8 vCPUs (AMD EPYC, AMD EPYC 9755).", "a stretch of the search for hops, in r²SCAN at the searches' cutoff, in our DFT code, 6 runs (126 atoms): 4,251 to 7,767 s each on 16 vCPUs (AMD EPYC 9755, Intel Xeon, Intel Xeon 6975P-C).", "single points in r²SCAN, with the search for lower states, in our DFT code, 8 runs (125 to 126 atoms): 144 to 556 s each on 8 vCPUs (AMD EPYC, Intel Xeon).", "single points in r²SCAN, then r²SCAN+rVV10, then PBEsol, with the search for lower states, in our DFT code, 8 runs (126 atoms): 83 to 235 s each on 8 vCPUs (Intel Xeon).", "single points in HSE06, then DD-PBE0, with the search for lower states, in our DFT code, 8 runs (126 atoms): 16 to 20 s each on one H100.", "relaxations of the film with the guest taken out, in r²SCAN at the searches' cutoff, in our DFT code, 3 runs (125 atoms): 475 to 737 s each on 4 vCPUs (Intel Xeon)."]}